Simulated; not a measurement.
{"formula": "Ge2SiAs3", "space_group": "C2/m", "property": "point defect", "of": {"defect": "S on As's site", "site": ["As", "4i", 0.3406, 0, 0.3256]}, "method": {"name": "HSE06 supercell at one k-point, with the atoms held where r²SCAN+rVV10 left them after a search in PBEsol, and corrected for its size", "program": "VASP 6.6.1, with our DFT code for the band gap and the permittivities, and pydefect 0.10.1 for the correction"}, "notes": ["Charges from +1 to −1 were calculated, in a supercell of 48 atoms whose images lie 9.8 Å apart. There, at one mean-value k-point, away from Γ, VASP relaxed 13 defect structures with PBEsol, and then, with r²SCAN+rVV10, the best at each charge that the defect held. A relaxation stops, often at its first step in the second functional, once it is predicted to gain under 4 meV more in the first or 8 meV in the second, and that gain is counted. One that runs out of steps may have up to 50 meV left. The size correction (after Kumagai and Oba) uses a static permittivity of 10.0 to 13.4 by axis. Of three sites it is on the one that is lowest at a charge of +1, by 0.05 and 0.09 eV in PBEsol. Its other charges were started only there, and on another site its levels may differ.", "Only the nearest neighbours are listed, so longer bonds may be left out.", "A shallow level's depth isn't the hybrid's own, since the model takes its mass and permittivity from the study in r²SCAN."], "caution": "The crystal's structure or ground state is in some doubt; see the notes after the results.", "structure": {"cell": {"a": 16.115, "b": 3.741, "c": 9.607, "beta": 104.11}, "sites": [["Ge", "4i", 0.0685, 0, 0.0895], ["Ge", "4i", 0.2598, 0, 0.7049], ["Si", "4i", 0.371, 0, 0.5799], ["As", "4i", 0.0385, 0, 0.3313], ["As", "4i", 0.3406, 0, 0.3256], ["As", "4i", 0.3428, 0, 0.9547]], "relaxed_in": "r²SCAN+rVV10", "starting_structure": "a calculated one, made by putting other elements into a structure from the Materials Project or the Crystallography Open Database and relaxing it with the learned potential PET-OMat"}, "values": {"host_band_gap_eV": 1.1, "stable_charges": [1, 0], "transition_levels": [{"charges": "+1/0", "above_valence_band_eV": 1.06, "below_conduction_band_eV": 0.04, "kind": "shallow donor"}]}, "ground_state": {"method": "r²SCAN+rVV10", "program": "our DFT code", "energy_above_hull_meV_per_atom": 4, "magnetic_order": "none"}, "notes_on_the_results": {"notes": ["VASP then ran HSE06 on three of the defect's structures and on the perfect cell, with the atoms held. Those are the states that were stable in r²SCAN or might become so, and the hybrid hasn't tested any other charge. The valence-band top is the perfect cell's highest level, moved by r²SCAN's step from its k-point to the true top, and the gap of 1.1 eV is HSE06's by our DFT code.", "As the Fermi level rises through the gap, the defect's charge goes from +1 to 0. (+1/0) is shallow: no deeper state of its electron was found, and a hydrogen-like model with a calculated band mass of 0.4 free-electron masses binds it by roughly 0.038 eV. No negative state was found to be stable in the gap (though the crossing (+1/−1) lies only 0.23 eV inside the conduction band).", "Counting from the valence-band top, the study from r²SCAN+rVV10's energies, in the same gap, has (+1/0) shallow, about 0.038 eV from the conduction-band bottom by a hydrogen-like model.", "At a charge of +1, it has 1 Si at 2.23 Å and 2 Ge at 2.40 Å, where As had 1 Si at 2.37 Å and 2 Ge at 2.44 Å, and lies 0.4 Å off the site.", "The remaining notes are on the crystal's structure and ground state.", "At its size, the gap in r²SCAN+rVV10 is typically 20 to 40% too narrow, by our tests, and can be under half the real one."], "on_the_method": {"known_error": "Twenty donors' levels were 0.13 eV from measured ones on average, but the eight deeper than 0.1 eV were 0.3 off and the worst 1.2."}}, "run_times": {"this_property": ["Our DFT code, r²SCAN single point, 2 runs (12 atoms): 9 s (36 k-points) and 20 s (144 k-points) on 4 vCPUs (AMD EPYC).", "Our DFT code, r²SCAN single point with band energies (12 atoms, 96 k-points, bands at 140 k-points): 13 s on 16 vCPUs (AMD EPYC).", "Our DFT code, r²SCAN single point with band energies, 2 runs (12 atoms, 96 k-points): 17 s (bands at 14 k-points) and 18 s (bands at 15 k-points) on 4 vCPUs (AMD EPYC).", "Our DFT code, HSE06 single point with band energies (12 atoms, 60 k-points, bands at 6 k-points): 4.5 min on 16 vCPUs (Intel Xeon).", "Our DFT code, r²SCAN single point with band energies (12 atoms, 81 k-points, bands at 4 k-points): 16 s on 4 vCPUs (Intel Xeon).", "Our DFT code, r²SCAN DFPT Γ-point phonons, permittivity and Born charges with their ground state (12 atoms, 96 k-points, 432-point k-mesh for the density and further k-points of its own for the field's response): 5.2 min on 16 vCPUs (Intel Xeon).", "pydefect, finite-size charge corrections, 14 runs: 2 to 3 s each on 4 vCPUs, summing to 37 s.", "Its runs, timed or not, include those on the perfect crystal, and the semilocal search for the defect's structures."]}}